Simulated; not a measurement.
{"formula": "Ba3(BO3)As", "space_group": "P6_3/mmc", "property": "quasiparticle band gap", "method": {"name": "G₀W₀ from r²SCAN, without phonons or spin–orbit coupling, but for the values that name the coupling", "program": "dft", "known_error": "In our tests on 25 oxides such as SnO₂, CaO and LaAlO₃, G₀W₀ from r²SCAN missed 12 measured band gaps by 0.4 eV on average, either way, and lay 0.3 above 13 edges of absorption."}, "notes": ["For the gap with spin–orbit coupling, each band edge is moved as the coupling moves it in r²SCAN.", "Excitons absorb light below this gap: by some tens of meV in a covalent semiconductor, by up to several tenths of an eV in an oxide, and by 1 to 4 eV where molecular ions or separate groups, such as NO₂⁻ or VO₄³⁻, hold them.", "The DFT code gives the quasiparticle levels, and our own scripts extrapolate them in plane waves and k-points and interpolate them onto a denser mesh of k-points."], "structure": {"cell": {"a": 5.534, "c": 13.914}, "sites": [["Ba", "2b", 0, 0, 0.25], ["Ba", "4f", "1/3", "2/3", 0.6021], ["B", "2c", "1/3", "2/3", 0.25], ["As", "2a", 0, 0, 0], ["O", "6h", 0.4782, 0.9564, 0.25]], "relaxed_in": "r²SCAN", "starting_structure": "a measured one from the Crystallography Open Database"}, "values": {"band_gap_eV": 2.96, "gap_type": "indirect", "valence_top_at": "K", "conduction_bottom_at": "Γ", "least_direct_gap_eV": 3.03, "least_direct_gap_at": "M", "numerical_error_eV": 0.06, "quasiparticle_weight_at_valence_top": 0.77, "quasiparticle_weight_at_conduction_bottom": 0.81, "gap_between_the_same_states_in_r²SCAN_eV": 1.82, "gap_between_the_same_states_with_bare_exchange_eV": 7.7, "band_gap_with_spin_orbit_eV": 2.96, "gap_type_with_spin_orbit": "indirect, but nearly direct", "least_direct_gap_with_spin_orbit_eV": 3.02}, "ground_state": {"method": "r²SCAN", "program": "dft", "energy_above_hull_meV_per_atom": 0, "band_gap_eV": 1.82, "magnetic_order": "none"}, "notes_on_the_results": {"notes": ["On 24 k-points, with the screening and the empty bands cut off at 100 eV, G₀W₀'s gap is an unconverged 2.80 eV. Extrapolating the mesh, from 12 and 24 points, changes that by +0.03 eV. Extrapolating the basis, by runs with harder PAW files and cutoffs of up to 260 eV on a coarser mesh, and by a remainder that is fitted to higher cutoffs in small cells, changes it by +0.13 eV. The numerical error is about ±0.06 eV, mostly from the basis.", "Spin–orbit coupling changes r²SCAN's gap by under 0.02 eV."]}, "run_times": {"this_property": ["G₀W₀@r²SCAN quasiparticle energies with their ground state, 4 runs (16 atoms): from 19 s (3 k-points, 904 bands, 100 eV screening cutoff) to 83 s (3 k-points, 1,842 bands, 165 eV screening cutoff) on 4 vCPUs (AMD EPYC), summing to 3.0 min.", "G₀W₀@r²SCAN quasiparticle energies with their ground state, 2 runs (16 atoms): 28 s (24 k-points, 904 bands, 100 eV screening cutoff) and 82 s (3 k-points, 3,579 bands, 260 eV screening cutoff) on 16 vCPUs (AMD EPYC).", "r²SCAN single point with band energies (16 atoms, 32 k-points, bands at 4 k-points): 11 s on 4 vCPUs (AMD EPYC).", "r²SCAN+SOC single point with band energies (16 atoms, 32 k-points, with a search for the band edges over many further k-points): 13 s on 16 vCPUs (AMD EPYC).", "Together these used 46 vCPU-minutes."]}}